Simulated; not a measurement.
{"film": "amorphous LaAlO₃", "gas": "Kr", "method": "Plane-wave PAW DFT in VASP 6.6.1, at Γ, in fixed periodic cells with one neutral molecule or atom of the gas. The learned potential PET-MAD-S 1.6, with D3, proposed the sites and paths, and chose the optimiser's steps. Any structure here was then relaxed on r²SCAN+rVV10's own forces, with a cutoff of 400 eV and VASP's standard PAW datasets for most non-metals. Those settings also gave the vibrations, and leave multiple bonds such as N₂'s about 1% too long. Energies are single points at those structures, with more accurate datasets and a cutoff of 600 eV, in r²SCAN+rVV10, rev-vdW-DF2, PBE0-D3(BJ) and r²SCAN. The last lacks long-range dispersion, and any of them may prefer another site or path than the first's. Spin is assumed to be absent. Energies have no zero-point or thermal term, unless they say so.", "cells": "The film is modelled by 6 periodic cells, with no surface, which were chosen from 8 for a low energy and a wide gap. First the learned potential PET-MAD-S 1.6 quenched them from the melt at a median of about 60 K/ps, with springs to keep hot anions from pairing. r²SCAN, in an earlier build of our DFT code, then aged each by keeping whichever of over 100 local disturbances lowered it, and r²SCAN+rVV10 relaxed it to zero stress. This case tried 5 of them, with their atoms relaxed again in VASP.", "check_against_measurements": "This case has no verdict of its own. r²SCAN+rVV10's medians, with zero-point energy, were compared with measurements by marks that were set beforehand. For He, Ne, H₂, O₂, Ar and N₂ in plain, melt-quenched amorphous SiO₂ they're 0.07 eV from silica glass's heats of solution on average, and five bind too strongly. That passes the mark of 0.1 eV, but is 64% of their mean size, so it shows little more than that they're small. SiO₂ of ordinary density that was built by bond switching does the same.", "known_errors": "These are in r²SCAN+rVV10, with percentages of the values' mean size. A case's cells scatter by 0.12 eV (33%) on average, as a standard deviation, so a median of five is itself rough. In cells of 22 films, nearly all of light elements, eight k-points, relaxing at the final settings, or single points in a second code (our DFT code) each moved the value by at most 0.006 eV (under 2%) on average, as did eight copies of the cell with one molecule, in the learned potential. A harder search from another seed found a site more than 0.05 eV lower in 1 of 30 cells, by 0.38 eV (57% of that one).", "film_alone": {"atoms_in_a_cell": {"Al": 21, "La": 21, "O": 63}, "density_g_per_cm3": 4.96, "median_gap_at_Γ_eV": {"r²SCAN+rVV10": 4.14, "rev-vdW-DF2": 3.63, "PBE0-D3(BJ)": 6.0, "r²SCAN": 4.22}}, "definitions": "A cell's energy of solution is that of moving one molecule or atom from the vacuum to the lowest site found in that cell, and is negative where it binds. The gas has to stay whole, with no new covalent bond, though it may bind to a metal's ion, and H₂O, NH₃, HF and H₂ to any cation. The potential relaxed it from dozens of starts in each cell, and r²SCAN+rVV10 from the lowest few of those. A real film also has rare sites that cells so small lack, which could hold the first of a gas more tightly. The gas's vibrations are harmonic, with the film held. One whose force constant is negative or under 0.05 eV/Å² is listed as soft, and is raised to that wherever it's used. The film's strain energy is that of its atoms as they stand, with the gas taken away, minus the relaxed film's. Two of the film's atoms count as bonded up to 0.33 Å beyond their covalent radii's sum, but not a metal to a metal, Si or Ge, nor two cations that only share an edge. A bond is listed as broken or made only if their distance also changes by more than 0.5 Å.", "cells_with_a_value": 5, "doubts": ["Some of these results are doubtful; see the notes after them."], "median_energy_of_solution_eV": {"r²SCAN+rVV10": 1.03, "rev-vdW-DF2": 1.18, "PBE0-D3(BJ)": 0.95, "r²SCAN": 1.4}, "methods_with_dispersion_agree": {"on_the_sign": true, "spread_eV": 0.23, "as_a_percent_of_r²SCAN+rVV10's": 22}, "r²SCAN+rVV10's_median_with_the_gas's_zero-point_energy_eV": 1.05, "by_cell": {"cell 1": {"energy_above_the_free_gas_eV": {"r²SCAN+rVV10": 1.6, "rev-vdW-DF2": 1.67, "PBE0-D3(BJ)": 1.55, "r²SCAN": 1.98}, "r²SCAN+rVV10": {"zero-point_energy_above_the_free_gas's_eV": 0.02, "gas's_wavenumbers_per_cm": [100, 110, 160], "nearest_contacts_Å": "Kr···O 2.83, Kr···O 2.87, Kr···O 2.88, Kr···La 3.00, Kr···Al 3.04, Kr···O 3.09", "gas's_Bader_charge": -0.01, "from_its_centre_to_the_untouched_film's_nearest_atom_Å": 2.18, "film's_largest_move_Å": "O 1.25", "film's_strain_energy_eV": 1.01, "film's_bonds_changed": {"broken": {"La–O": 3}, "made": {"Al–O": 1, "La–O": 4}}, "film's_atoms_within_4_Å_of_that_centre": "O -2.69 -0.81 -0.33; O 1.32 1.49 -2.05; O 0.63 1.65 2.27; La 2.60 -1.30 0.73; Al -2.20 -0.61 -2.01; O -1.89 2.39 0.54; O -1.44 0.79 -2.68; O 1.19 -2.96 -0.37; La -2.74 0.61 1.65; O -1.12 -1.99 -2.36; Al -0.24 2.09 -2.60; Al 0.37 0.31 3.37; O 1.40 -1.06 2.92; O 3.12 1.14 0.87; Al 0.13 -3.09 -1.70; O -1.23 -0.45 3.38; Al 2.29 2.22 1.99; La 0.03 -3.06 2.47; La 2.19 -0.32 -3.30; Al -3.21 -2.32 0.47"}}, "cell 2": {"energy_above_the_free_gas_eV": {"r²SCAN+rVV10": 1.03, "rev-vdW-DF2": 1.18, "PBE0-D3(BJ)": 0.95, "r²SCAN": 1.4}, "r²SCAN+rVV10": {"zero-point_energy_above_the_free_gas's_eV": 0.02, "gas's_wavenumbers_per_cm": [70, 110, 120], "nearest_contacts_Å": "Kr···O 2.87, Kr···O 2.91, Kr···O 2.98, Kr···O 3.24, Kr···La 3.26, Kr···O 3.31", "gas's_Bader_charge": 0.0, "from_its_centre_to_the_untouched_film's_nearest_atom_Å": 1.92, "film's_largest_move_Å": "La 1.76", "film's_strain_energy_eV": 0.93, "part_of_that_which_stays_once_the_film_is_relaxed_without_the_gas_eV": 0.73, "film's_bonds_changed": {"broken": {"La–O": 8}, "made": {"La–O": 8}}, "film's_atoms_within_4_Å_of_that_centre": "O 2.45 0.36 -1.44; O 0.12 -1.44 2.53; O -2.20 2.00 -0.23; O 2.54 0.35 1.98; La -3.10 -0.33 -0.94; O -2.86 -0.81 1.46; O -1.62 -0.11 -2.89; La -0.42 3.29 -0.19; La 0.59 -3.31 0.52; Al 1.80 -1.06 2.69; O 1.61 -2.51 -1.69; O -0.18 2.39 -2.58; O -1.10 -3.20 -1.03; Al 2.86 -1.30 -1.81; O -1.54 1.70 2.88; La -0.34 -2.16 -3.11; Al -0.58 1.07 -3.65; Al -2.73 0.36 2.78"}}, "cell 3": {"energy_above_the_free_gas_eV": {"r²SCAN+rVV10": 0.85, "rev-vdW-DF2": 0.94, "PBE0-D3(BJ)": 0.78, "r²SCAN": 1.23}, "r²SCAN+rVV10": {"zero-point_energy_above_the_free_gas's_eV": 0.02, "gas's_wavenumbers_per_cm": [90, 100, 160], "nearest_contacts_Å": "Kr···O 2.80, Kr···O 2.95, Kr···O 2.98, Kr···O 3.02, Kr···O 3.03, Kr···O 3.08", "gas's_Bader_charge": -0.01, "from_its_centre_to_the_untouched_film's_nearest_atom_Å": 2.32, "film's_largest_move_Å": "O 0.51", "film's_strain_energy_eV": 0.4, "film's_bonds_changed": "none", "film's_atoms_within_4_Å_of_that_centre": "O 1.55 2.13 -0.95; O -2.09 -0.64 -1.98; O -2.78 -0.80 0.74; O -0.89 -0.38 2.87; O -0.54 -2.95 -0.47; O 2.66 -1.50 0.39; La 3.04 0.73 0.21; Al -2.33 0.34 2.09; O -2.17 1.96 1.46; Al -0.69 -0.97 -3.06; La -1.16 -2.65 1.68; O -2.11 2.22 -1.64; O 0.47 3.02 1.68; Al 0.91 3.37 0.05; O 1.08 -0.92 -3.20; La 2.19 -2.49 -1.61; Al 0.69 -0.85 3.54; O 2.12 0.11 3.08; Al -3.63 -0.28 -0.88; Al -2.92 2.43 -0.05; O -0.91 0.63 -3.82"}}, "cell 4": {"energy_above_the_free_gas_eV": {"r²SCAN+rVV10": 1.26, "rev-vdW-DF2": 1.35, "PBE0-D3(BJ)": 1.17, "r²SCAN": 1.62}, "r²SCAN+rVV10": {"zero-point_energy_above_the_free_gas's_eV": 0.02, "gas's_wavenumbers_per_cm": [110, 110, 160], "nearest_contacts_Å": "Kr···O 2.76, Kr···O 2.82, Kr···O 2.84, Kr···O 2.93, Kr···La 3.05, Kr···Al 3.05", "gas's_Bader_charge": 0.0, "from_its_centre_to_the_untouched_film's_nearest_atom_Å": 2.52, "film's_largest_move_Å": "O 0.35", "film's_strain_energy_eV": 0.51, "film's_bonds_changed": "none", "film's_atoms_within_4_Å_of_that_centre": "O -2.14 1.55 -0.77; O -0.57 -2.25 -1.60; O 2.35 -1.50 -0.51; O 2.18 1.90 0.51; La -0.67 -1.05 2.78; Al 1.10 -2.59 -1.16; O -1.70 0.83 2.43; La -0.47 3.08 -0.14; O 1.68 -0.84 2.83; O 1.78 1.75 -2.44; La -2.82 -0.70 -2.15; La 3.52 -0.12 1.09; O -2.13 -2.72 1.47; Al 2.74 2.46 -1.08; La 2.63 -0.46 -2.90; O 0.59 3.37 2.07"}}, "cell 5": {"energy_above_the_free_gas_eV": {"r²SCAN+rVV10": 0.85, "rev-vdW-DF2": 0.97, "PBE0-D3(BJ)": 0.82, "r²SCAN": 1.22}, "r²SCAN+rVV10": {"zero-point_energy_above_the_free_gas's_eV": 0.02, "gas's_wavenumbers_per_cm": [90, 120, 140], "nearest_contacts_Å": "Kr···O 2.89, Kr···O 3.03, Kr···La 3.05, Kr···O 3.12, Kr···Al 3.14, Kr···O 3.16", "gas's_Bader_charge": -0.01, "from_its_centre_to_the_untouched_film's_nearest_atom_Å": 2.11, "film's_largest_move_Å": "O 1.30", "film's_strain_energy_eV": 0.48, "film's_bonds_changed": {"broken": {"Al–O": 2, "La–O": 3}, "made": {"La–O": 3}}, "film's_atoms_within_4_Å_of_that_centre": "O 1.79 -2.24 -0.39; O -0.06 -0.51 2.99; La 0.87 1.89 -2.23; O -1.61 2.55 0.80; Al 0.22 -3.10 -0.45; O -0.86 -2.86 1.04; La -2.06 0.87 2.27; O 1.86 -0.18 -2.70; O -0.73 -2.62 -1.86; La 2.27 0.36 2.37; O -2.64 1.11 -1.69; O 3.21 0.77 0.43; O -3.11 -0.73 0.96; La -2.85 -1.34 -1.21; Al -0.23 -2.24 2.71; Al -2.28 2.61 -0.79; Al 2.51 -1.65 -1.91; O 1.69 3.38 -0.66; O -1.04 3.46 -1.64; O 0.62 2.76 2.80"}}}, "notes_on_the_results": {"doubts": ["At cell 1's lowest site, the film's relaxation with the gas taken out failed, so that energy may include a settling of the film's own.", "At cell 3's lowest site, the film's relaxation with the gas taken out failed, so that energy may include a settling of the film's own.", "At cell 5's lowest site, the film has settled 0.10 eV below its first form, even with the gas taken out, so that energy counts from the settled film."]}, "run_times": ["r²SCAN+rVV10 relaxation and vibrations of the free gas, in VASP (1 atoms): 47 s on 16 vCPUs (AMD EPYC).", "single points in r²SCAN+rVV10, then rev-vdW-DF2, then r²SCAN, then PBE0-D3(BJ), in VASP, 17 runs (1 to 106 atoms): 177 to 9,511 s each on 16 vCPUs (AMD EPYC, Intel Xeon).", "r²SCAN+rVV10 relaxation of the film alone, in VASP, 12 runs (105 atoms): 484 to 10,547 s each on 16 vCPUs (AMD EPYC, Intel Xeon).", "the search for sites and paths with the learned potential PET-MAD-S 1.6, 5 runs (106 atoms): 5,609 to 12,010 s each on 16 vCPUs (AMD EPYC).", "r²SCAN+rVV10 relaxation of the gas at a site, in VASP, 10 runs (106 atoms): 528 to 1,165 s each on 16 vCPUs (AMD EPYC, Intel Xeon).", "r²SCAN+rVV10 search for the saddle at a top, in VASP, 36 runs (106 atoms): 903 to 7,186 s each on 16 vCPUs (AMD EPYC, Intel Xeon).", "r²SCAN+rVV10 relaxations from both sides of the highest top, in VASP, 5 runs (106 atoms): 2,125 to 5,205 s each on 16 vCPUs (AMD EPYC, Intel Xeon).", "a relaxation of the film alone, in VASP, with no result, 2 runs: 2,000 to 2,541 s each on 16 vCPUs (AMD EPYC, Intel Xeon).", "single points in r²SCAN+rVV10, in VASP, 10 runs (105 atoms): 574 to 4,147 s each on 16 vCPUs (AMD EPYC, Intel Xeon).", "r²SCAN+rVV10 vibrations of the gas in the held film, in VASP, 10 runs (106 atoms): 999 to 2,474 s each on 16 vCPUs (AMD EPYC, Intel Xeon).", "a search for the saddle at a top, in VASP, with no result as it passed its time limit: 28,804 s on 16 vCPUs (AMD EPYC).", "r²SCAN+rVV10 search for the saddle at a top, in VASP (106 atoms): 13,871 s on 32 vCPUs (Intel Xeon)."]}